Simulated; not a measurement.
{"material": "amorphous Sb₂₃Te₆₇Se₁₀", "nominal_atomic_percent": {"Sb": 23.0, "Se": 10.0, "Te": 67.0}, "how_its_cells_were_made": "A learned potential (a NEP) cooled 6 melts of about 99 atoms (starting temperature 1200 K) at 0.7 to 2.1 K/ps, under 0.3 GPa, and another, PET-MAD, annealed them. VASP, in r²SCAN+rVV10 without spin, then relaxed each glass's atoms and volume at 0 K. The melts were cooled under a load, which was chosen to bring six trial glasses near their measured densities. So fast a quench leaves more disorder than a real glass has, and the composition may really crystallise or unmix.", "remarks": ["Some of these results are doubtful; see the notes after them."], "cell": "Number 2 of 5. One cell's values scatter about the glass's.", "atoms_in_the_cell": {"Sb": 22, "Se": 10, "Te": 65}, "structure": {"method": "A learned potential's quench, last relaxed in r²SCAN+rVV10 by our DFT code.", "cubic_cell_side_angstrom": 15.019, "positions_angstrom": {"Sb": [[6.76, 1.45, 12.47], [8.47, 2.52, 8.83], [13.3, 14.6, 3.64], [3.17, 0.02, 13.26], [8.03, 10.24, 10.89], [3.7, 10.49, 12.78], [13.96, 10.43, 5.06], [14.13, 8.1, 1.25], [12.23, 5.27, 13.74], [9.89, 13.95, 9.7], [3.56, 8.87, 9.38], [4.07, 2.94, 9.34], [1.7, 8.53, 6.43], [11.71, 10.6, 9.08], [3.03, 4.83, 0.95], [14.11, 3.71, 2.62], [10.69, 2.42, 4.39], [10.26, 6.91, 10.24], [5.14, 12.63, 0.6], [5.24, 1.32, 2.07], [14.88, 4.4, 10.2], [6.31, 5.45, 3.55]], "Se": [[5.21, 13.34, 13.09], [14.91, 9.16, 14.04], [11.28, 8.27, 7.66], [0.99, 10.62, 7.95], [3.25, 10.81, 0.27], [10.88, 9.3, 11.3], [4.69, 2.08, 13.96], [9.27, 11.68, 8.56], [1.83, 6.78, 8.37], [13.38, 2.0, 4.84]], "Te": [[5.13, 5.11, 6.66], [7.57, 6.34, 1.11], [8.74, 4.99, 7.51], [2.96, 14.65, 1.17], [10.54, 14.74, 3.12], [1.39, 11.99, 11.47], [11.37, 3.83, 1.75], [13.32, 6.51, 11.47], [7.09, 3.93, 11.14], [4.58, 0.39, 10.43], [4.54, 8.93, 6.63], [10.91, 13.49, 14.13], [14.03, 0.46, 1.0], [3.58, 7.53, 1.35], [0.94, 2.47, 13.62], [9.33, 6.11, 12.92], [7.69, 10.88, 14.91], [7.84, 11.81, 3.8], [1.52, 2.4, 8.04], [5.74, 11.91, 7.31], [1.17, 14.16, 5.79], [2.91, 13.8, 7.98], [10.98, 7.6, 14.68], [2.64, 3.45, 3.5], [10.86, 10.44, 2.24], [11.42, 1.36, 0.05], [1.02, 0.12, 9.63], [5.38, 11.31, 9.97], [13.74, 5.92, 4.39], [14.65, 9.41, 9.77], [12.57, 2.86, 8.55], [10.48, 0.88, 6.98], [7.92, 7.36, 4.92], [5.03, 12.09, 3.84], [12.11, 12.28, 6.12], [8.44, 2.2, 14.83], [0.02, 13.07, 13.61], [7.52, 14.89, 1.1], [10.67, 2.98, 10.56], [2.46, 5.1, 5.78], [7.56, 9.37, 2.33], [13.79, 7.45, 7.91], [8.32, 14.64, 5.64], [14.88, 5.57, 0.23], [5.52, 2.38, 6.92], [13.92, 13.73, 8.1], [4.96, 14.77, 4.5], [2.27, 4.28, 12.02], [13.13, 11.07, 13.8], [2.59, 7.85, 12.41], [7.52, 2.97, 3.9], [4.97, 7.07, 11.05], [8.83, 13.53, 12.37], [10.55, 6.64, 4.03], [13.53, 11.35, 2.4], [1.44, 8.21, 2.91], [6.52, 8.98, 13.19], [1.54, 11.76, 4.48], [7.73, 7.97, 9.27], [10.99, 9.45, 4.88], [5.68, 4.88, 14.76], [6.83, 14.47, 8.1], [13.93, 2.17, 11.65], [11.44, 4.92, 6.31], [12.51, 13.31, 10.59]]}}, "density": {"method": "The volume that VASP's r²SCAN+rVV10 gave after the learned potential's quench.", "known_error": "It was about 4% under the measured density in 32 chalcogenide glasses and films.", "g_per_cm3": 5.77}, "thermal_conductivity": {"method": "Calculated by the harmonic theory of Allen and Feldman, in r²SCAN+rVV10 without spin, by our plane-wave PAW DFT code. That relaxed the cell's atoms again at its volume, to 0.003 eV/Å, and found its force constants by perturbation theory, at 300 eV and Γ. They were interpolated to 4×4×4 wavevectors. The long-ranged forces of the Born charges are left out in this cell, where the filled and empty levels at that k-point, which may be a defect's, lie within 0.5 eV, and the levels there are smeared by 0.05 eV. A mode's diffusivity sums its couplings to the others by the heat flux, and we gave that sum's delta function a Gaussian's standard deviation of 0.27 meV, which is four spacings of the lower half of the modes. The modes have Bose–Einstein statistics, and the structure is frozen at every temperature. Anharmonicity, the long free paths of sound waves, any electrons' heat and a film's interfaces are left out.", "known_error": "It usually reads low, and it failed its check on changes. For about 35 chalcogenide glasses and films at room temperature, it gave a median of about 0.75 of the measured value, and 0.6 to 1.15 for eight in ten. Most bulk selenides read about 0.7, as did Ge₂Sb₂Te₅, the best-measured film, while one laboratory's films and two Te-rich glasses mostly read high. It followed the changes among bulk Ge–Ga–Se glasses, but among like tellurides it did worse than assuming none. Other temperatures are unchecked, and many such glasses soften or crystallise below 600 K.", "at_300_k_w_per_m_k": 0.153, "along_x_y_and_z_at_300_k_w_per_m_k": [0.177, 0.137, 0.146], "by_temperature_w_per_m_k": {"100 K": 0.145, "150 K": 0.15, "200 K": 0.152, "250 K": 0.153, "300 K": 0.153, "400 K": 0.154, "500 K": 0.154, "600 K": 0.154}}, "notes_on_the_results": {"remarks": ["3 of the 6 melts showed Bragg peaks at first, and ended amorphous only when cooled again, faster.", "1 of the 6 melts ended with crystallites or stacked layers, and is left out."]}, "run_times": ["r²SCAN+rVV10 relaxation, perturbation theory and Allen–Feldman sums in our DFT code (97 atoms): 2,839 s on 16 vCPUs (AMD EPYC)."]}